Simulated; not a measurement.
{"formula": "ZnV2O6", "space_group": "Pbcn", "property": "Seebeck coefficient against doping and temperature", "of": {"carriers": "holes"}, "method": {"name": "Boltzmann equation at a constant relaxation time, on HSE06's bands with spin–orbit coupling, as our own script fitted them to its levels and r²SCAN's", "program": "The DFT code and BoltzTraP2 26.3.1", "known_error": "In our only tests with gaps over 1 eV in r²SCAN, on three oxides and TiCoSb, whose gaps reach 2.2 eV, it fell short of all 14 measured coefficients, typically by a third. Our checks add no k-points between the lines that a note describes, so a value can occasionally be off by several times what they show, above all where many bands cross near an edge, as in a supercell."}, "notes": ["Each mass is that of one parabolic band with as many holes and the same conductivity or Seebeck coefficient.", "The values without an axis are for grains of all orientations side by side.", "While one sign of carrier conducts, the coefficient depends on how the relaxation time changes with energy, and not on its length. The second set of values has scattering in proportion to the density of states, which in doped crystals missed measurements by more, nearly always falling short, and sometimes had the wrong sign.", "Doping only moves the Fermi level in the static crystal's bands, which is crude at 10²¹ per cm³. Phonon drag and polarons are left out, and whether the crystal can be so doped or so heated isn't calculated.", "The remaining notes are on the crystal's structure and ground state.", "In our tests on thirteen oxides of pentavalent V, the gap in r²SCAN was from 13% narrower than the measured one to 30% wider, and more often wider."], "caution": "Some of these results are doubtful; see the notes after them.", "values": {"net_doping_per_cm3": [1e+18, 1e+19, 1e+20, 1e+21], "seebeck_coefficient_microvolt_per_K": {"300 K": [727, 529, 334, 162], "600 K": [822, 623, 425, 232], "900 K": [858, 659, 461, 264]}, "seebeck_coefficient_with_scattering_by_density_of_states_microvolt_per_K": {"300 K": [647, 449, 253, 87], "600 K": [760, 562, 365, 181], "900 K": [818, 620, 422, 230]}, "seebeck_coefficient_by_axis_microvolt_per_K": {"a": {"300 K": [734, 536, 341, null], "600 K": [null, null, null, null], "900 K": [null, null, null, null]}, "b": {"300 K": [726, 528, 334, 168], "600 K": [836, 638, 440, 249], "900 K": [877, 678, 480, 283]}, "c": {"300 K": [720, 522, 327, 154], "600 K": [819, 620, 423, 231], "900 K": [855, 657, 459, 262]}}, "conductivity_over_relaxation_time_1e18_per_ohm_m_s": {"300 K": [0.0083, 0.082, 0.81, 7.2], "600 K": [0.0061, 0.061, 0.61, 5.8], "900 K": [0.005, 0.05, 0.5, 4.8]}, "conductivity_over_relaxation_time_by_axis_1e18_per_ohm_m_s": {"a": {"300 K": [0.0099, 0.098, 0.97, null], "600 K": [null, null, null, null], "900 K": [null, null, null, null]}, "b": {"300 K": [0.004, 0.04, 0.39, 3.4], "600 K": [0.0032, 0.032, 0.32, 3.0], "900 K": [0.0028, 0.028, 0.28, 2.8]}, "c": {"300 K": [0.011, 0.11, 1.1, 9.1], "600 K": [0.0078, 0.078, 0.77, 7.2], "900 K": [0.0063, 0.063, 0.63, 6.0]}}, "fermi_level_below_the_valence_band_top_eV": {"300 K": [-0.15, -0.09, -0.03, 0.04], "600 K": [-0.37, -0.25, -0.13, -0.01], "900 K": [-0.61, -0.43, -0.25, -0.07]}, "conductivity_mass_in_electron_masses": {"300 K": [3.4, 3.4, 3.5, 3.9], "600 K": [4.6, 4.6, 4.6, 4.9], "900 K": [5.6, 5.6, 5.6, 5.8]}, "seebeck_mass_in_electron_masses": {"300 K": [6.1, 6.1, 6.2, 6.8], "600 K": [6.3, 6.3, 6.3, 6.3], "900 K": [5.6, 5.6, 5.6, 5.5]}, "highest_power_factor_over_relaxation_time_1e10_W_per_m_K2_s": {"300 K": 19, "600 K": 31, "900 K": 34}, "doping_at_that_power_factor_per_cm3": {"300 K": 1e+21, "600 K": 1e+21, "900 K": 1e+21}, "seebeck_coefficient_at_that_power_factor_microvolt_per_K": {"300 K": 162, "600 K": 232, "900 K": 264}, "gap_of_these_bands_eV": 3.51}, "structure": {"cell": {"a": 13.515, "b": 5.589, "c": 4.778}, "sites": [["Zn", "4c", 0, 0.188, 0.25], ["V", "8d", 0.1627, 0.3158, 0.7464], ["O", "8d", 0.0837, 0.1247, 0.5988], ["O", "8d", 0.0984, 0.3997, 0.0516], ["O", "8d", 0.2467, 0.3644, 0.4046]], "relaxed_in": "r²SCAN", "starting_structure": "a calculated one from the Materials Cloud three-dimensional crystals database, as copied in the data set Massive Atomic Diversity"}, "ground_state": {"method": "r²SCAN", "program": "dft", "energy_above_hull_meV_per_atom": 11, "magnetic_order": "none"}, "notes_on_the_results": {"notes": ["The bands are r²SCAN's, corrected by a fit to HSE06's own levels at 36 k-points. Near the edges the fit misses a point that is left out of it by about 7 meV, on average.", "The bands have a gap of 3.51 eV, against a gap of 2.45 eV in r²SCAN with spin–orbit coupling.", "The sums count the calculated bands' states within 1.2 eV of the band edges, with BoltzTraP2's limit on the Fermi function's argument (fd._FD_XMAX) set to 60. For the second set, our script finds the mean squared velocity at each energy in bins of 0.005 meV, on up to eight randomly shifted k-meshes.", "BoltzTraP2 interpolated the bands from 558 k-points that symmetry leaves distinct, and misses further points near the edges by about 2 meV. The crystal's lattice planes lie up to 13.5 Å apart, so each k-point near a band edge was put on a line of 16 across the zone, at right angles to those planes. As a check, the sums were repeated with lines of half as many, and with a Fourier series that is smoother from one line to the next, each time with other random shifts. That changes the given tables of Seebeck coefficients and conductivities by 4% or less, with a coefficient's size taken as at least 86 μV/K and at most 500. Any that it changes by over 5%, or doesn't give, is null, as is an axis's coefficient wherever its conductivity is. So is any mass or power factor that rests on one, or itself changes by over 10%, or whose best doping isn't settled.", "The highest power factor is sought among the dopings of 10¹⁷ to 10²¹ per cm³ that give the coefficient the carriers' own sign, and leave the Fermi level within 0.5 eV of the gap. At 300, 600 and 900 K it is still rising at one of those limits.", "The remaining notes are on the crystal's structure and ground state.", "Another structure of this formula, one from the Materials Project in space group C2/m, lies 6 meV per atom below the crystal."]}, "run_times": {"this_property": ["r²SCAN+SOC single point with band energies, 7 runs (36 atoms, 24 k-points): from 22 s (bands at 3 k-points) to 57 s (bands at 37 k-points) on 16 vCPUs (AMD EPYC), summing to 5.2 min.", "Gaussian-process model of a hybrid's correction to the bands, 3 runs: 2 s each on 4 vCPUs (AMD EPYC), summing to 6 s.", "HSE06+SOC single point with band energies, 5 runs (36 atoms, 12 k-points, bands at 6 k-points, light settings): 84 s to 1.7 min each on 32 vCPUs (AMD EPYC), summing to 7.8 min.", "r²SCAN+SOC single point with band energies, 9 runs (36 atoms, 24 k-points): from 60 s to 10 min (both of those: bands at 50 k-points) on 16 vCPUs (Intel Xeon), summing to 30 min.", "BoltzTraP2, band interpolation and Boltzmann transport, 3 runs (36 atoms, 40 bands): from 42 s (305 irreducible k-points) to 63 s (558 irreducible k-points) on 4 vCPUs (AMD EPYC), summing to 2.6 min.", "Together these used 14 vCPU-hours."]}}